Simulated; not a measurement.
{"formula": "Cs3TiCl6", "space_group": "C2/c", "property": "orbital make-up of the electronic states", "method": {"name": "r²SCAN+U+rVV10 (U = 1.4 eV on Ti), with Löwdin's projections of the states", "program": "our DFT code", "known_error": "In our tests on eleven compounds of Cr to Ni, VASP's U, which acts on other orbitals than our DFT code's, gave the d states 1 to 9 points more of the valence edge, in one made the lowest empty state another band's, and moved the d states' centre up by up to 0.4 eV and the anion's p down by up to 0.6 in the five where those were compared, while another choice of orbitals often changes a share by 10 to 60% of itself."}, "notes": ["Our DFT code projects the states on free atoms' orbitals, made orthogonal by Löwdin's method, and our own script averages over energy, so counts and shares are approximate.", "A shell's centre is the mean energy of the middle 80% of its filled states, over all its element's atoms, and its marks are the means around their 10% and 90% points. Its count includes its share of the bonds, so a formally empty shell has one too.", "Energies are from the valence-band top, and states are counted down to −17 eV. A shell may have gaps between its marks, so its centre is a mean and needn't be a level. Weight in a distant band can pull a mark far out, and the centre too.", "The U lowers the filled states of the shell that it acts on and raises the empty ones, so these figures depend on its size.", "The shares of the highest filled and the lowest empty state are means over any states that are degenerate with them. Those within 0.3 eV can differ, since a flatter band nearby can outweigh that state.", "The rest of the states lies in shells that aren't named, such as most elements' outer s, or in no orbital, as between the atoms. Most metals' empty p shells aren't projected on, so their neighbours' counts and shares take in part of that weight.", "The empty d shell of Cs isn't projected on, so the other atoms' shares take in part of that weight.", "These states are calculated without spin–orbit coupling, which would split Cs 5p.", "The remaining notes are on the crystal's structure and ground state.", "In our tests on five chlorides and bromides, the gap in r²SCAN with a U was up to 1.5 eV too narrow.", "r²SCAN+U+rVV10 can choose the wrong magnetic order, or give one to a crystal that really has none.", "A U can give moments to a compound with one d electron that really has none, as it does the metal SrVO₃, and VO₂, whose ions really pair."], "caution": "The crystal's structure or ground state is in some doubt; see the notes after the results.", "structure": {"cell": {"a": 26.255, "b": 7.906, "c": 12.581, "beta": 100.24}, "sites": [["Cs", "8f", 0.0519, 0.2544, 0.931], ["Cs", "8f", 0.1531, 0.3158, 0.6452], ["Cs", "8f", 0.162, 0.19, 0.298], ["Ti", "4c", 0.25, 0.25, 0], ["Ti", "4e", 0, 0.2212, 0.25], ["Cl", "8f", 0.053, 0.4458, 0.1868], ["Cl", "8f", 0.053, 0.0052, 0.6865], ["Cl", "8f", 0.0548, 0.2239, 0.4247], ["Cl", "8f", 0.1772, 0.4347, 0.9225], ["Cl", "8f", 0.185, 0.0502, 0.0358], ["Cl", "8f", 0.2497, 0.1188, 0.8226]], "relaxed_in": "r²SCAN+U+rVV10 (U = 1.4 eV on Ti)", "starting_structure": "a calculated one from the Materials Cloud three-dimensional crystals database, as copied in the data set Massive Atomic Diversity"}, "values": {"filled_shells": {"Cs 5p": {"electrons_per_atom": 6.0, "centre_eV": -7.69, "lower_mark_eV": -7.9, "upper_mark_eV": -7.3}, "Ti 3d": {"electrons_per_atom": 2.4, "centre_eV": null, "lower_mark_eV": null, "upper_mark_eV": 0.0}, "Cl 3p": {"electrons_per_atom": 5.6, "centre_eV": -2.82, "lower_mark_eV": -3.9, "upper_mark_eV": -2.0}}, "shares_within_0.3_eV_of_the_valence_band_top_percent": {"Ti 3d": 77, "Cl 3p": 21, "the rest": 2}, "shares_within_0.3_eV_of_the_conduction_band_bottom_percent": {"Ti 3d": 87, "Cl 3p": 10, "the rest": 3}, "shares_of_the_highest_filled_state_percent": {"Ti 3d": 76, "Cl 3p": 22, "the rest": 2}, "shares_of_the_lowest_empty_state_percent": {"Ti 3d": 88, "Cl 3p": 8, "the rest": 5}, "other_spins_edge_below_the_valence_band_top_eV": 1.76, "other_spins_edge_above_the_conduction_band_bottom_eV": 0.61, "top_and_bottom_have_opposite_spins": false}, "ground_state": {"method": "r²SCAN+U+rVV10", "program": "our DFT code", "energy_above_hull_meV_per_atom": 0, "magnetic_order": "ferromagnetic", "kind_of_order_is_decided_in_this_method": false}, "notes_on_the_results": {"notes": ["Part of Ti 3d lies far down, among the s bands, which pull its lower mark down to −6.9 eV, and can pull its centre too, which comes out at −2.48 eV, so neither is given as a value.", "The highest energy at which Cs 5p holds most of the states is −7.42 eV, and the next band begins 2.75 eV above that.", "The remaining notes are on the crystal's structure and ground state.", "The magnetic order is undecided, since the lowest states are too close to rank with confidence. The spins lie 7.2 Å or more apart and hardly couple, so they would be paramagnetic at all but the lowest temperatures.", "The electrons with a U may settle in several states, and this is the lowest that a search found in this cell."]}, "run_times": {"this_property": ["Our DFT code, r²SCAN+U+rVV10 single point with density of states (40 atoms, 48 k-points, 320-point k-mesh for the density of states, spin-polarised): 13 min on 16 vCPUs (AMD EPYC)."]}}